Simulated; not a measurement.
{"formula": "Cu2CdGeS4", "space_group": "Pmn2_1", "property": "doping limits", "method": {"name": "r²SCAN supercells of the charged native defects, at one k-point, corrected for their size, and set against HSE06's band edges", "program": "VASP 6.6.1, with our DFT code for the band edges and the permittivity, and pydefect 0.10.1 for the correction", "known_error": "Where two crystals' limits differed by 0.75 eV or more, the one with the lower value had reached the higher measured carrier density in 26 of 26 p-type pairs, mostly against three oxides, and 36 of 47 n-type ones, and in wide gaps the limits can be too hopeful by 0.7 eV or more."}, "notes": ["The limits are from vacancies of Cu, Cd, Ge and S; interstitial Cu, Cd, Ge and S; the antisites S on Cu, S on Cd, S on Ge, Cu on S, Cd on S, Cd on Cu, Ge on Cu, Ge on Cd, Cu on Cd, Cu on Ge, Cd on Ge and Ge on S. Net charges are in brackets, with any spin. With its electrons paired, each is taken at its usual charges, or, if it has none, at growing charges of both signs, up to one that is too great for it, and beyond 4 only as far as its ions' full charges lead. Unpaired electrons are tried where one of those states has a level for them. A listed state needn't be the defect's stable one anywhere in the gap, and at a high charge may include carriers that the host traps beside it. The supercell has 64 atoms, and its images lie 11.9 Å apart. There, at one mean-value k-point, away from Γ, VASP relaxed 106 defect structures with PBEsol, and then, with r²SCAN, each defect's best at each charge that it held. A relaxation stops, often at its first step in the second functional, once it is predicted to gain under 4 meV more in the first or 8 meV in the second, and that gain is counted. One that runs out of steps may have up to 50 meV left. The size correction (after Kumagai and Oba) uses a static permittivity of 9.8 to 10.7 by axis.", "A limit is the Fermi level at which the first of these native defects costs nothing, and says nothing of whether a dopant dissolves or is shallow.", "The remaining notes are on the crystal's structure and ground state.", "r²SCAN puts Cu's and Ag's filled d levels too high, so such a compound's gap is typically 0.6 to 1.1 eV too narrow, and can close."], "values": {"host_band_gap_eV": 1.67, "p_type_limit_above_valence_band_eV": 0.16, "n_type_limit_below_conduction_band_eV": 0.59, "growth_for_these_limits": "the best for each doping"}, "structure": {"cell": {"a": 7.698, "b": 6.536, "c": 6.293}, "sites": [["Cu", "4b", 0.2494, 0.172, 0], ["Cd", "2a", 0, 0.3423, 0.498], ["Ge", "2a", 0, 0.6776, 0.9958], ["S", "2a", 0, 0.3451, 0.9027], ["S", "2a", 0, 0.7047, 0.3523], ["S", "4b", 0.2304, 0.8449, 0.863]], "relaxed_in": "r²SCAN", "starting_structure": "a measured one from the Crystallography Open Database"}, "ground_state": {"method": "r²SCAN", "program": "our DFT code", "energy_above_hull_meV_per_atom": 0, "magnetic_order": "none"}, "notes_on_the_results": {"notes": ["Aligned by the mean electrostatic potential, HSE06's valence-band top lies 0.69 eV below r²SCAN's, and its conduction-band bottom 0.16 eV above r²SCAN's, whose gap is 0.83 eV with the supercell's settings. The chemical potentials are bounded by the crystal's competing phases, calculated in our DFT code with r²SCAN at 0 K. Any lower form of its own formula is ignored.", "p-type limit: 0.16 eV, counted from the valence-band top into the gap. With the Fermi level there, Cd on Cu (+) costs nothing. By HSE06's edges that is too near the edge to tell whether p-type doping is hindered. This is in the growth that favours p-type doping most, with chemical potentials, counted from the elements at 0 K, of −0.42 eV for Cu, −1.15 eV for Cd, −0.30 eV for Ge and −0.47 eV for S, in equilibrium with solid CdS from the Materials Project, solid Cd₂GeS₄ (structure by analogy) and solid Cu₅Ge₂S₇ (structure by analogy). The limit depends on how stable solid Cu₅Ge₂S₇ really is, for which only a predicted structure was used.", "In that growth, with the Fermi level at the valence-band top, the formation energies, in the order in which the donors would pin it, are −0.16 eV for Cd on Cu (+), 0.27 eV for Ge on Cd (2+), 1.01 eV for Ge on Cu (3+), 0.54 eV for Ge on Cd (+, spin 1/2), 1.56 eV for interstitial Ge (2+), 1.62 eV for interstitial Cd (2+), 1.88 eV for Cd on S (2+), 0.94 eV for interstitial Cu (+), 1.02 eV for Ge on Cu (+), 1.96 eV for Cu on S (+), 2.30 eV for S on Cu (+), 2.40 eV for Cd on S (+, spin 1/2), 2.93 eV for interstitial Cd (+, spin 1/2) and 2.94 eV for interstitial Ge (+, spin 1/2). Cd on Cu (+) has 4 S at 2.51 Å, where Cu had 4 S at 2.30 Å.", "n-type limit: 0.59 eV, counted from the conduction-band bottom into the gap. With the Fermi level there, the Cu vacancy (−) and Cu on Cd (−) cost nothing. This is in the growth that favours n-type doping most, with chemical potentials, counted from the elements at 0 K, of −0.31 eV for Cu, −0.98 eV for Cd, 0.00 eV for Ge and −0.64 eV for S, in equilibrium with elemental Ge and solid CdS from the Materials Project.", "In that growth, with the Fermi level at the conduction-band bottom, the formation energies, in the order in which the acceptors would pin it, are −0.59 eV for the Cu vacancy (−), −0.59 eV for Cu on Cd (−), −0.58 eV for the Cd vacancy (2−), 0.45 eV for Cd on Ge (2−), 0.61 eV for Cu on Ge (2−, spin 1/2), 1.00 eV for Cu on Ge (3−), 2.73 eV for the Ge vacancy (4−), 2.25 eV for the Ge vacancy (3−, spin 1/2), 1.61 eV for the S vacancy (2−), 2.66 eV for Cu on S (3−), 1.82 eV for Ge on S (2−), 4.04 eV for Cd on S (4−), 2.43 eV for Cu on S (2−, spin 1/2), 2.79 eV for interstitial S (2−), 1.47 eV for the S vacancy (−, spin 1/2), 4.50 eV for Cd on S (3−, spin 1/2), 3.14 eV for Cd on S (2−), 1.63 eV for Cd on Ge (−, spin 1/2), 1.69 eV for Ge on S (−, spin 1/2), 2.38 eV for Cu on S (−) and 2.96 eV for interstitial S (−, spin 1/2). Where a defect costs more at a greater charge, by these energies it never takes that charge with the Fermi level in the gap. Around the Cu vacancy (−), its 4 nearest S (at first 2.30 Å away) move about 0.05 Å inwards.", "The S vacancy (2+), the S vacancy (+), interstitial Ge (4+), interstitial Ge (3+), S on Cu (3+), S on Cu (2+), S on Cd (4+), S on Cd (2+), S on Cd (3+), S on Cd (+), S on Ge (2+), S on Ge (+), Cu on S (3+), Cu on S (2+), Cd on S (4+), Cd on S (3+) and Ge on Cu (2+) are left out, since each doesn't hold that charge here, and takes electrons from the valence band or from distant atoms. Cd on S (−) is left out, since it doesn't hold that charge here, and gives electrons to the conduction band or to distant atoms. Whether a defect holds a charge was tested only in PBEsol or r²SCAN, so a state that is left out might be held with the Fermi level between r²SCAN's band edge and HSE06's. The p-type limit lies beyond r²SCAN's own band edge, so such a state could pin the Fermi level sooner. A hole or an electron in a wide orbital that is made of a band's own states is taken to move with that band's edge from r²SCAN to HSE06. The formation energies above include that change, which is 0.16 eV for interstitial Cd (+, spin 1/2), 0.16 eV for interstitial Ge (+, spin 1/2), 0.69 eV for Cd on S (3−, spin 1/2) and 0.69 eV for Cd on Ge (−, spin 1/2)."]}, "run_times": {"this_property": ["Our DFT code, r²SCAN single point (16 atoms, 36 k-points): 9 s on 4 vCPUs (AMD EPYC).", "Our DFT code, HSE06 single point (16 atoms, 54 k-points): 75 s on 16 vCPUs (AMD EPYC).", "Our DFT code, r²SCAN single point with band energies (16 atoms, 64 k-points, bands at 4 k-points): 14 s on 4 vCPUs (AMD EPYC).", "Our DFT code, r²SCAN DFPT Γ-point phonons, permittivity and Born charges with their ground state (16 atoms, 72 k-points, 504-point k-mesh for the density and further k-points of its own for the field's response): 3.0 min on 16 vCPUs (AMD EPYC).", "pydefect, finite-size charge corrections, 141 runs: 2 to 4 s each on 4 vCPUs, summing to 4.9 min.", "Its runs, timed or not, include those on the perfect crystal, and any on an element, but not those behind its hull of competing phases."]}}